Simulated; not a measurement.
{"formula": "SrMnGe2S6", "space_group": "C2/c", "property": "orbital make-up of the electronic states", "method": {"name": "r²SCAN+rVV10, with Löwdin's projections of the states", "program": "our DFT code", "known_error": "In our tests on 61 crystals, our DFT code and VASP agreed within 0.05 eV on a centre and 1 point on a share nine times in ten, but another choice of orbitals often changes a share by 10 to 60% of itself, and typically moves a centre by 0.1 eV, or by 0.3 for an early metal's d and 0.7 for a metal's p."}, "notes": ["Our DFT code projects the states on free atoms' orbitals, made orthogonal by Löwdin's method, and our own script averages over energy, so counts and shares are approximate.", "A shell's centre is the mean energy of the middle 80% of its filled states, over all its element's atoms, and its marks are the means around their 10% and 90% points. Its count includes its share of the bonds, so a formally empty shell has one too.", "Energies are from the valence-band top, and states are counted down to −12 eV, or −17 for Ge 4s, Ge 4p and S 3p. A shell may have gaps between its marks, so its centre is a mean and needn't be a level. Weight in a distant band can pull a mark far out, and the centre too.", "The shares of the highest filled and the lowest empty state are means over any states that are degenerate with them. Those within 0.3 eV can differ, since a flatter band nearby can outweigh that state.", "The rest of the states lies in shells that aren't named, such as most elements' outer s, or in no orbital, as between the atoms. Most metals' empty p shells aren't projected on, so their neighbours' counts and shares take in part of that weight.", "The empty d shell of Sr is projected on for the shares, and not for the counts.", "The d shell of Sr is wide enough to take in part of the neighbours' states, so its weight in the filled states can be too high.", "The remaining notes are on the crystal's structure and ground state.", "Without a U, the gap in r²SCAN+rVV10 of a compound with moments on an open d shell can be several times too narrow.", "r²SCAN+rVV10 can choose the wrong magnetic order, or give one to a crystal that really has none."], "structure": {"cell": {"a": 12.637, "b": 12.204, "c": 6.786, "beta": 109.22}, "sites": [["Sr", "4e", 0, 0.1241, 0.25], ["Mn", "4e", 0, 0.7651, 0.25], ["Ge", "8f", 0.198, 0.4262, 0.2104], ["S", "8f", 0.1171, 0.0793, 0.6883], ["S", "8f", 0.1334, 0.2661, 0.081], ["S", "8f", 0.1324, 0.4345, 0.4862]], "relaxed_in": "r²SCAN+rVV10", "starting_structure": "a calculated one from the Alexandria database"}, "values": {"filled_shells": {"Mn 3d": {"electrons_per_atom": 5.3, "centre_eV": -2.41, "lower_mark_eV": -3.8, "upper_mark_eV": -0.5}, "Ge 4s": {"electrons_per_atom": 1.2, "centre_eV": -10.07, "lower_mark_eV": -14.1, "upper_mark_eV": -6.0}, "Ge 4p": {"electrons_per_atom": 2.1, "centre_eV": null, "lower_mark_eV": null, "upper_mark_eV": -2.3}, "S 3p": {"electrons_per_atom": 4.8, "centre_eV": -2.19, "lower_mark_eV": -5.2, "upper_mark_eV": -0.5}}, "shares_within_0.3_eV_of_the_valence_band_top_percent": {"S 3p": 75, "Mn 3d": 17, "Ge 4p": 2, "Sr 4d": 1, "the rest": 5}, "shares_within_0.3_eV_of_the_conduction_band_bottom_percent": {"S 3p": 33, "Ge 4s": 22, "Mn 3d": 21, "Ge 4p": 6, "Sr 4d": 6, "the rest": 12}, "shares_of_the_highest_filled_state_percent": {"S 3p": 86, "Mn 3d": 10, "Sr 4d": 1, "the rest": 3}, "shares_of_the_lowest_empty_state_percent": {"S 3p": 40, "Ge 4s": 28, "Ge 4p": 5, "Sr 4d": 4, "Mn 3d": 1, "the rest": 22}}, "ground_state": {"method": "r²SCAN+rVV10", "program": "our DFT code", "energy_above_hull_meV_per_atom": 109, "magnetic_order": "antiferromagnetic"}, "notes_on_the_results": {"notes": ["Part of Ge 4p lies far down, among the s bands, which pull its lower mark down to −12.5 eV, and can pull its centre too, which comes out at −6.24 eV, so neither is given as a value."]}, "run_times": {"this_property": ["Our DFT code, r²SCAN+rVV10 single point with density of states, 2 runs (20 atoms, 36 k-points, 441-point k-mesh for the density of states, spin-polarised): 3.6 to 3.8 min each on 16 vCPUs (AMD EPYC).", "Of these, the runs added for the analysis of the shells (methods run: r²SCAN+rVV10) used 60 vCPU-minutes.", "Of these, the runs added for the analysis of the band edges (methods run: r²SCAN+rVV10) used 57 vCPU-minutes.", "A calculation may also rest on runs that weren't added for it."]}}